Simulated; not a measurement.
{"formula": "YbRh2Ge2", "space_group": "I4/mmm", "property": "surface energy and work function", "of": {"face": "(1 0 3)", "termination": "Rh, with Ge at 0.32 Å beneath it as cut"}, "method": {"name": "r²SCAN on a slab", "program": "dft", "known_error": "In our r²SCAN tests, work functions were 0.2 eV too low on average and up to 0.7 (37 faces of 16 crystals), and five elements' mean surface energies within 21% of measurement; compounds' are untested."}, "notes": ["The surface stress is rough: in our test on one face of a metal, it went from 0.8 to 1.9 N/m with the mesh and the thickness.", "The slab is bare and stoichiometric. A learned potential (PET-OMat) chose its cut and starting positions, from which r²SCAN relaxed it. A reconstruction may have been missed, and no other thickness was tried.", "The values leave out spin–orbit coupling.", "The remaining notes are on the crystal's structure and ground state.", "r²SCAN binds trivalent Yb too weakly, by about 0.6 eV for each Yb atom beyond its usual error, and divalent YbCl₂ by 0.4, in our tests against measurement. It also puts Yb's filled 4f levels too high, which narrows the gap of a compound of divalent Yb or closes it."], "caution": "The crystal's structure or ground state is in some doubt; see the notes after the results.", "values": {"surface_energy_J_per_m2": 1.33, "work_function_eV": 4.15, "tensile_surface_stress_averaged_over_directions_N_per_m": -0.1, "outer_atoms_move_out_from_slab_middle_A": {"Rh": -0.27}}, "structure": {"cell": {"a": 4.118, "c": 10.319}, "sites": [["Yb", "2a", 0, 0, 0], ["Rh", "4d", 0, 0.5, 0.25], ["Ge", "4e", 0, 0, 0.3761]], "relaxed_in": "r²SCAN", "starting_structure": "a calculated one from the Materials Project", "slab": {"atoms": 30, "thickness_A": 15.8, "surface_cell": {"a": 4.12, "b": 8.31, "gamma": 104.4}}}, "ground_state": {"method": "r²SCAN", "program": "dft", "energy_above_hull_meV_per_atom": 0, "magnetic_order": "none"}, "notes_on_the_results": {"notes": ["The cut breaks 18.1 Yb–Rh (3.30 Å), 12.1 Yb–Ge (3.18 Å), 6.0 Rh–Ge (2.44 Å), 6.0 Rh–Rh (2.91 Å) and 3.0 Ge–Ge (2.56 Å) bonds per nm², for the two new faces together.", "The remaining notes are on the crystal's structure and ground state.", "Spin–orbit coupling takes the ground state's density of states at the Fermi level from 0.49 to 1.03 per eV per atom. So large a change may come from a sharp peak, and is then unreliable."]}, "run_times": {"this_property": ["The learned potential PET-OMat, first guess at the structure, which DFT may not use (5 atoms): 7 s on 4 vCPUs (Intel Xeon).", "The learned potential PET-OMat, screening and relaxations of candidate slabs, 3 runs (at most 112 atoms): from 39 s (1 face) to 2.2 min (13 faces) on 16 vCPUs (Intel Xeon), summing to 3.7 min.", "r²SCAN relaxation in a fixed cell, 5 runs (cell with vacuum): from 25 s (15 atoms, 81 k-points, 5 steps) to 2.4 min (40 atoms, 36 k-points, 6 steps) on 16 vCPUs, summing to 6.2 min.", "r²SCAN single point, 4 runs: from 64 s (5 atoms, 2,548 k-points) to 2.0 min (15 atoms, 196 k-points, cell with vacuum) on 4 vCPUs (Intel Xeon), summing to 6.0 min.", "r²SCAN single point, 6 runs: from 15 s (10 atoms, 1,300 k-points) to 2.5 min (30 atoms, 98 k-points, cell with vacuum) on 16 vCPUs, summing to 7.5 min.", "Together these used 5.0 vCPU-hours.", "These runs were for 5 cuts of its faces together."]}}